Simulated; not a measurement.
{"formula": "BeI2", "space_group": "Ibam", "property": "large polarons", "method": {"name": "r²SCAN+rVV10, by Fröhlich's model and Feynman's solution of it, from the band masses, the Born charges and the vibrations at Γ, with the response to a field in r²SCAN", "program": "dft", "known_error": "In our tests on six simple semiconductors and halides, the electrons' coupling lay within 20% of the value that follows from measurements in five (listed by Devreese, arXiv:cond-mat/0004497) and was half of it in CuCl (whose measured phonon we took from memory), and holes, edges of d or f bands and compounds of Pb, Bi or Po weren't tested."}, "notes": ["Spin–orbit coupling is left out. Where an edge is made of the levels of I, other than s levels, it can change that carrier's mass severalfold, and the other values change with the mass.", "Masses are in electron masses, at the polar phonons' energy from each band edge, and α is the Fröhlich coupling. The model leaves out short-range forces, which can trap a carrier whatever its α.", "Here k is in the reciprocal vectors of the cell that is given.", "The remaining notes are on the crystal's structure and ground state.", "A real form can lie above another if it is made at high pressure or temperature. DFT can also misrank two forms, as r²SCAN puts rutile above anatase, and hcp Co above bcc.", "The gap of a halide in r²SCAN+rVV10 is typically 25 to 35% too narrow, by our tests.", "With spin–orbit coupling a gap in r²SCAN+rVV10 is usually too narrow, so it needn't be nearer the real one than the gap without."], "caution": "Some of these results are doubtful; see the notes after them.", "structure": {"cell": {"a": 5.985, "b": 11.329, "c": 6.01}, "sites": [["Be", "4a", 0, 0, 0.25], ["I", "8j", 0.224, 0.1186, 0]], "relaxed_in": "r²SCAN+rVV10", "starting_structure": "a measured one from the Crystallography Open Database"}, "values": {"electron_frohlich_coupling": 0.839, "electron_polaron_binding_meV": 48, "electron_polaron_mass_m_e": 1.0, "hole_frohlich_coupling": null, "hole_polaron_binding_meV": null, "hole_polaron_mass_m_e": null, "mean_longitudinal_polar_phonon_meV": 56}, "ground_state": {"method": "r²SCAN+rVV10", "program": "dft", "energy_above_hull_meV_per_atom": 13, "magnetic_order": "none"}, "notes_on_the_results": {"notes": ["ε∞ is 3.67 and ε₀ is 4.71, and 1/ε∞ − 1/ε₀, as a mean over directions, is 0.0570. The longitudinal polar modes that screen most lie between 50 and 59 meV.", "Electrons, at a point near k = (0, 1, 0.14): the conductivity mass is 0.90, and α uses ⟨√m⟩² = 0.88. Summed over the polar modes, α is 0.84, and with a mean phonon of 57 meV the length √(ħ/2mω) is 8.8 Å. The polaron is bound by 47.9 meV, and its mass is 1.0. At 0.15 Å⁻¹ from this edge the band is still within 0.02 eV of it, where even the heaviest fitted mass would put it 0.08 eV away. So the band is flatter along that way than the model takes it to be, or has another valley there, and these carriers' values are rough.", "Holes, at a point near k = (0.56, 0, 0): the conductivity mass is 2.1, and α uses ⟨√m⟩² = 2.9. Summed over the polar modes, α is 1.45, and with a mean phonon of 57 meV the length √(ħ/2mω) is 4.8 Å. The polaron is bound by 83.4 meV, and its mass is 3.0. With the band's anisotropy, the coupling adds to the polaron's mass, to first order, as α = 1.89 would in a round band. By direction and band, the masses run from about 1.1 to 12 or more, so one mass stands for them only roughly. So heavy a carrier, with so short a length, may really be a small polaron, which this model doesn't describe. Many carriers would lie further from the edge than the band was followed, so the conductivity mass and the polaron's mass are rough. The band is no ellipsoid, and by a rough estimate its warping could change the polaron's mass by over a fifth. None of these numbers for the holes counts as a value, since in r²SCAN+rVV10 another valley at Γ, or a flat stretch of the band, lies within 0.05 eV of their edge, and the model leaves that out.", "Each band within 0.12 eV of an edge is calculated out to 0.4 Å⁻¹ from it, and interpolated smoothly between the calculated directions. The conductivity mass is from the carriers' mean squared speed in those bands, by Boltzmann's weights. Their kT is set to two fifths of the phonons' energy, so that a parabolic band's current would be carried at that energy.", "For the coupling and the range of masses, a band is taken as a parabola in each direction, which understates α and the polaron's mass where it flattens further out. Where it doesn't reach the phonons' energy, the parabola is fitted where it comes nearest to that, and is rough. In the coupling, a split-off band counts by its Boltzmann factor at 300 K, or is left out if it's over 0.04 eV away and flat in some direction. A polaron's mass is the conductivity mass times the factor that Feynman's whole solution gives for the ellipsoid that best fits its band.", "The remaining notes are on the crystal's structure and ground state.", "The crystal lies 13 meV per atom above another structure of this formula, a measured one (COD 1526855) in space group I4_1/acd."]}, "run_times": {"this_property": ["r²SCAN+rVV10 finite-difference Γ-point phonons with their ground state (6 atoms, 48 k-points): 10 s on 16 vCPUs (AMD EPYC).", "r²SCAN DFPT permittivity and Born charges with their ground state (6 atoms, 48 k-points, further k-points of its own for the field's response): 19 s on 4 vCPUs (AMD EPYC).", "r²SCAN+rVV10 single point with band energies, 7 runs (6 atoms, 48 k-points): from 4 s (bands at 1 k-point) to 10 s (bands at 99 k-points) on 4 vCPUs (AMD EPYC), summing to 44 s.", "Together these used 6.9 vCPU-minutes."]}}